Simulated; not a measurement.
{"formula": "HfSeS", "space_group": "C2/m", "property": "electric field gradients and quadrupole couplings", "method": {"name": "r²SCAN+rVV10", "program": "dft", "known_error": "In our tests on 74 crystals, 83 quadrupole couplings of various elements lay typically 10% from the measured ones, and within 25% four times in five, though small ones can be far off."}, "notes": ["The gradients are for atoms at rest. Vzz is the tensor's principal value of largest size. A coupling is the size of eQVzz/h, for the isotope's tabulated quadrupole moment Q (Stone, IAEA, INDC(NDS)-0833, 2021). A site's number counts its element's sites in the structure's order.", "Spin–orbit coupling is left out, which can move the gradients at and beside Hf. In our tests it moved some heavy elements' by next to nothing, and Bi's in Bi₂Se₃ by over half."], "caution": "Some of these results are doubtful; see the notes after them.", "values": {"sites": {"Hf1": {"Vzz_1e21_V_per_m2": 4.25, "asymmetry": 0.2, "isotope": "177Hf", "quadrupole_coupling_size_MHz": 346, "highest_NQR_line_MHz": 73.9}, "Hf2": {"Vzz_1e21_V_per_m2": 5.54, "asymmetry": 0.97, "isotope": "177Hf", "quadrupole_coupling_size_MHz": 451, "highest_NQR_line_MHz": 86.9}, "Se": {"Vzz_1e21_V_per_m2": 0.71, "asymmetry": 0.5}, "S": {"Vzz_1e21_V_per_m2": -0.95, "asymmetry": 0.4, "Vzz_axis": "along a", "isotope": "33S", "quadrupole_coupling_size_MHz": 1.6, "highest_NQR_line_MHz": 0.821}}}, "structure": {"cell": {"a": 12.631, "b": 3.69, "c": 6.39, "beta": 98.25}, "sites": [["Hf", "2a", 0, 0, 0], ["Hf", "2d", 0, 0.5, 0.5], ["Se", "4i", 0.1277, 0, 0.3701], ["S", "4i", 0.388, 0, 0.1356]], "relaxed_in": "r²SCAN+rVV10", "starting_structure": "a calculated one from the Alexandria database"}, "ground_state": {"method": "r²SCAN+rVV10", "program": "dft", "energy_above_hull_meV_per_atom": 12, "magnetic_order": "none"}, "notes_on_the_results": {"notes": ["By Löwdin's projections, S's p orbital along the axis of Vzz holds 1.57 electrons, and the two across it 1.53 each on average. These counts move charge from anions to cations, so they compare only between sites with like neighbours, and to about 0.03 electron. In our tests an imbalance of under 0.2 electron followed the gradient poorly.", "Where the asymmetry is near 1, Vzz's sign and axis say little.", "The remaining notes are on the crystal's structure and ground state.", "Another structure of this formula, one from the Materials Project in space group P3m1, lies 10 meV per atom below the crystal.", "At its size, the gap in r²SCAN+rVV10 is typically 20 to 40% too narrow, by our tests, and can be under half the real one."]}, "run_times": {"this_property": ["r²SCAN+rVV10 single point with electric field gradients (6 atoms, 270 k-points): 19 s on 4 vCPUs (AMD EPYC).", "r²SCAN+rVV10 single point (6 atoms, 270 k-points): 24 s on 4 vCPUs (AMD EPYC).", "Together these used 2.9 vCPU-minutes."]}}